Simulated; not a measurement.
{"formula": "BN", "crystal": "cubic BN", "space_group": "F-43m", "property": "how much a point defect lowers the lattice thermal conductivity", "of": {"defect": "F on N's site", "site": "4c (0.25, 0.25, 0.25)", "charge": 2, "unpaired_electrons": 0, "guest's_distance_from_that_site_in_r²SCAN_Å": 0.0, "masses_amu": {"F": 19.0, "N": 14.0}, "1e20_per_cm3_as_percent_of_the_atoms": 0.059}, "series": ["Defects on N's site in cubic BN, at a charge of +2, as scatterers of heat", "F on N's site in cubic BN, at each charge, as a scatterer of heat", "F on N's site in different crystals, at a charge of +2, as a scatterer of heat"], "method": {"programs": "VASP 6.6.1 for the forces, phono3py 4.13 for three-phonon scattering and the Boltzmann equation, FourPhonon 1.3 for four-phonon scattering, and our own scripts for the sum over the three lowest branches, isotope scattering (by Tamura's formula), relaxations, force constants and T-matrix", "steps": ["The defect's spin and starting structure were taken from a separate search of ours in VASP, among several structures. By that search's energies in r²SCAN, set against HSE06's band edges, this is its stable charge for Fermi levels from 0 to 3.97 eV above the valence-band top, in a gap of 5.79 eV.", "It was relaxed in r²SCAN in supercells of 64 and 216 sites, and from r²SCAN's structure in HSE06 and in PBEsol in 64, each at that method's own lattice constants, in a uniform background charge. Since one k-point can distort a defect in the small supercell, r²SCAN relaxed it there with 4 symmetric ones, and the force that one alone then leaves was taken out of the other two methods' relaxations. Its distances and stretching constants are given for the large supercell in r²SCAN, and for the small one in the other two.", "In each of those, force constants were calculated for the guest and its first neighbours, and for any far-moved or spin-bearing atoms and their neighbours, by moves of ±0.02 Å, with symmetry used for equivalent atoms. In r²SCAN's small supercell that was done for the nearest 17 atoms, out to about the second neighbours, and every method takes the outer ones' part from there. HSE06 and PBEsol take the change from the small supercell to the large one from r²SCAN. Further out, to about 7 Å, the change in the force constants comes from the defect's strain and the pure crystal's third-order constants.", "Each phonon's rate of scattering is the T-matrix's, which holds to all orders for one defect in an endless crystal (after Mingo and others, 2010). It's averaged over the defect's orientations, multiplied by the concentration, and added to the phonon's other rates. A rate that is given for a frequency is a weighted mean over the phonons within about 12% of it, each scaled to it as the fourth power (or within about 20% and as the square, for the pure crystal's). So near a sharp resonance it can be far from the rate at that very frequency. Mass and bonds interfere, so their separate parts don't add up to the whole. A resonance here is a frequency at which one scattering channel's phase shift rises through an odd multiple of π/2, where that channel scatters as strongly as it can. It may be sharp or very broad, and is counted only if the shift goes on by at least 0.1π before it falls back. The shifts are found with the crystal's spectrum smoothed over about 0.2% of its highest frequency, so a resonance that needs a sharper feature of that spectrum, such as a flat band's edge, isn't counted. In 200 tests on coarser grids of frequencies and wavevectors, 96% gave the same result within 3%. In the others the lowest resonance moved by up to 60%, or was found on only one grid.", "The pure crystal was relaxed in each method, at 0 K and with no thermal expansion. HSE06's was relaxed in r²SCAN with the hybrid's change in the forces and stress added, as found in a supercell of 64 atoms.", "Its harmonic force constants come from moving each atom by ±0.02 Å, in r²SCAN in a supercell of 216 atoms. HSE06's and PBEsol's are those, plus the method's own difference from r²SCAN in 64 atoms. Each supercell has one k-point, away from Γ, and a cutoff of 420 eV. The dipoles' long-range part has VASP's Born charges in PBEsol, and the electronic permittivity in r²SCAN from our DFT code. It's multiplied by 0.97 in HSE06 and 0.83 in PBEsol, as fitted to their distant force constants.", "Its third- and fourth-order constants were fitted to the forces in small, randomly shaken supercells, in r²SCAN and in PBEsol. HSE06 has no fit of its own. It takes r²SCAN's, with the third order multiplied by 1.06, the ratio of the two methods' cubic forces in one shaken supercell.", "The conductivity is the lattice's alone, with three-phonon, four-phonon and natural isotope scattering, and is a mean over directions unless one is named. Relaxation times were summed over a mesh of 29,791 wavevectors, except in the three lowest branches, which our own script summed over 6,000 distinct ones that crowd towards Γ. There the three- and four-phonon rates are interpolated, with the three-phonon ones near Γ calculated on meshes two and four times as fine. For longer waves than were calculated, both are taken to fall as the square of the frequency. What the full solution of the Boltzmann equation adds to the relaxation times' result was taken from a mesh of 9,261 wavevectors, and the tunnelling between branches was added."], "known_error": "This method missed our pass mark against measurements at 300 K. For 11 impurities that give few free carriers, r²SCAN's added thermal resistivity is typically off by a factor of 1.6, either way, where the mark was 1.5. The worst three are off by 2.5 to 3, and the conductivity itself typically by 22%. Of 21 pairs of their samples that differ clearly, 15 are in the right order. A twelfth impurity gave no result. It's much worse for dopants that give free carriers. For five in Si, 3C-SiC and GaN, the measured added resistivity is typically four times r²SCAN's, and can be far more, probably because the carriers' own scattering is left out. So these values aren't those of a crystal with that many free carriers. The change in the force constants is cut off beyond the nearest atoms, in every method alike. Against r²SCAN's own forces for a frozen sound wave, on ten dopants, that put the bonds' part of the scattering off by about 10% in the middle of the acoustic band, and by a typical factor of 1.5 (2.7 at worst) at the lowest frequencies tested, either way. Against published calculations of 12 defects, r²SCAN's added resistivity is within 40% for nine. For three shallow dopants it's about two to four times smaller than theirs, which we haven't explained."}, "results": {"r²SCAN": {"mean_conductivity_at_300_K_without_free_carriers_W_per_m_K": {"pure": 788, "1e17 per cm³": 786, "1e18 per cm³": 773, "1e19 per cm³": 687, "1e20 per cm³": 399, "1e21 per cm³": 129}, "defects_per_cm3_that_lower_it_by": {"a tenth": 7.1e+18, "half": 1e+20}, "with_1e20_defects_per_cm3": {"fall_at_300_K_percent": 49, "added_thermal_resistivity_at_300_K_m_K_per_kW": 1.2, "conductivity_at_300_K_with_part_of_the_scattering_W_per_m_K": {"the change of mass alone": 738, "the change of the bonds alone": 420}, "other_conductivities_W_per_m_K": {"at 200 K": {"pure": 1530, "with_defects": 607}, "at 400 K": {"pure": 588, "with_defects": 337}, "at 600 K": {"pure": 414, "with_defects": 273}, "with boundaries that limit free paths to 20 nm, at 300 K": {"pure": 67.5, "with_defects": 57.3}, "with boundaries that limit free paths to 100 nm, at 300 K": {"pure": 216, "with_defects": 146}, "with boundaries that limit free paths to 1000 nm, at 300 K": {"pure": 535, "with_defects": 272}}, "below_which_half_of_the_heat_is_carried_by_relaxation_times_at_300_K": {"frequency_THz": {"pure": 11}, "free_path_nm": {"pure": 270}}, "mean_scattering_rates_of_phonons_at_300_K_per_ns": {"3 THz": {"by_the_defects": 0.59, "by_their_mass_alone": 0.0036, "by_their_bonds_alone": 0.55, "in_the_pure_crystal": 5.4}, "4 THz": {"by_the_defects": 2.7, "by_their_mass_alone": 0.012, "by_their_bonds_alone": 2.2, "in_the_pure_crystal": 9.0}, "6 THz": {"by_the_defects": 170, "by_their_mass_alone": 0.065, "by_their_bonds_alone": 41, "in_the_pure_crystal": 19}, "8 THz": {"by_the_defects": 55, "by_their_mass_alone": 0.23, "by_their_bonds_alone": 310, "in_the_pure_crystal": 27}, "12 THz": {"by_the_defects": 42, "by_their_mass_alone": 1.8, "by_their_bonds_alone": 26, "in_the_pure_crystal": 39}, "16 THz": {"by_the_defects": 100, "by_their_mass_alone": 9.0, "by_their_bonds_alone": 85, "in_the_pure_crystal": 69}}}, "lowest_resonance": {"frequency_THz": 6.7}, "the_guest's_neighbours": [{"to": "4 B", "distance_Å": 1.82, "stretching_constant_eV_per_Å2": -5.0}], "N's_neighbours_in_the_pure_crystal": [{"to": "4 B", "distance_Å": 1.56, "stretching_constant_eV_per_Å2": 9.3}], "principal_stiffnesses_against_moving_that_atom_alone_eV_per_Å2": {"F": [9.6, 9.6, 9.6], "N in the pure crystal": [38.5, 38.5, 38.5]}}, "HSE06": {"mean_conductivity_at_300_K_without_free_carriers_W_per_m_K": {"pure": 879, "1e17 per cm³": 876, "1e18 per cm³": 859, "1e19 per cm³": 760, "1e20 per cm³": 434, "1e21 per cm³": 132}, "defects_per_cm3_that_lower_it_by": {"a tenth": 6.6e+18, "half": 9.7e+19}, "with_1e20_defects_per_cm3": {"fall_at_300_K_percent": 51, "added_thermal_resistivity_at_300_K_m_K_per_kW": 1.2, "conductivity_at_300_K_with_part_of_the_scattering_W_per_m_K": {"the change of mass alone": 823, "the change of the bonds alone": 461}, "other_conductivities_W_per_m_K": {"at 200 K": {"pure": 1720, "with_defects": 629}, "at 400 K": {"pure": 651, "with_defects": 369}, "at 600 K": {"pure": 460, "with_defects": 301}, "with boundaries that limit free paths to 20 nm, at 300 K": {"pure": 69.4, "with_defects": 59.2}, "with boundaries that limit free paths to 100 nm, at 300 K": {"pure": 226, "with_defects": 154}, "with boundaries that limit free paths to 1000 nm, at 300 K": {"pure": 579, "with_defects": 294}}, "below_which_half_of_the_heat_is_carried_by_relaxation_times_at_300_K": {"frequency_THz": {"pure": 11}, "free_path_nm": {"pure": 310}}, "mean_scattering_rates_of_phonons_at_300_K_per_ns": {"3 THz": {"by_the_defects": 0.94, "by_their_mass_alone": 0.0034, "by_their_bonds_alone": 0.85, "in_the_pure_crystal": 4.7}, "4 THz": {"by_the_defects": 5.1, "by_their_mass_alone": 0.011, "by_their_bonds_alone": 4.0, "in_the_pure_crystal": 8.4}, "6 THz": {"by_the_defects": 680, "by_their_mass_alone": 0.062, "by_their_bonds_alone": 300, "in_the_pure_crystal": 16}, "8 THz": {"by_the_defects": 23, "by_their_mass_alone": 0.22, "by_their_bonds_alone": 59, "in_the_pure_crystal": 23}, "12 THz": {"by_the_defects": 40, "by_their_mass_alone": 1.7, "by_their_bonds_alone": 22, "in_the_pure_crystal": 35}, "16 THz": {"by_the_defects": 100, "by_their_mass_alone": 8.7, "by_their_bonds_alone": 83, "in_the_pure_crystal": 65}}}, "lowest_resonance": {"frequency_THz": 6.0}, "the_guest's_neighbours": [{"to": "4 B", "distance_Å": 1.8, "stretching_constant_eV_per_Å2": -5.4}], "N's_neighbours_in_the_pure_crystal": [{"to": "4 B", "distance_Å": 1.56, "stretching_constant_eV_per_Å2": 10.5}], "principal_stiffnesses_against_moving_that_atom_alone_eV_per_Å2": {"F": [9.6, 9.6, 9.6], "N in the pure crystal": [40.2, 40.2, 40.2]}}, "PBEsol": {"mean_conductivity_at_300_K_without_free_carriers_W_per_m_K": {"pure": 844, "1e17 per cm³": 842, "1e18 per cm³": 826, "1e19 per cm³": 730, "1e20 per cm³": 419, "1e21 per cm³": 141}, "defects_per_cm3_that_lower_it_by": {"a tenth": 6.6e+18, "half": 9.8e+19}, "with_1e20_defects_per_cm3": {"fall_at_300_K_percent": 50, "added_thermal_resistivity_at_300_K_m_K_per_kW": 1.2, "conductivity_at_300_K_with_part_of_the_scattering_W_per_m_K": {"the change of mass alone": 789, "the change of the bonds alone": 444}, "other_conductivities_W_per_m_K": {"at 200 K": {"pure": 1640, "with_defects": 658}, "at 400 K": {"pure": 626, "with_defects": 352}, "at 600 K": {"pure": 436, "with_defects": 284}, "with boundaries that limit free paths to 20 nm, at 300 K": {"pure": 69.5, "with_defects": 58.8}, "with boundaries that limit free paths to 100 nm, at 300 K": {"pure": 225, "with_defects": 150}, "with boundaries that limit free paths to 1000 nm, at 300 K": {"pure": 566, "with_defects": 280}}, "below_which_half_of_the_heat_is_carried_by_relaxation_times_at_300_K": {"frequency_THz": {"pure": 11}, "free_path_nm": {"pure": 290}}, "mean_scattering_rates_of_phonons_at_300_K_per_ns": {"3 THz": {"by_the_defects": 0.48, "by_their_mass_alone": 0.0037, "by_their_bonds_alone": 0.45, "in_the_pure_crystal": 5.2}, "4 THz": {"by_the_defects": 2.1, "by_their_mass_alone": 0.012, "by_their_bonds_alone": 1.8, "in_the_pure_crystal": 9.2}, "6 THz": {"by_the_defects": 80, "by_their_mass_alone": 0.069, "by_their_bonds_alone": 27, "in_the_pure_crystal": 17}, "8 THz": {"by_the_defects": 71, "by_their_mass_alone": 0.25, "by_their_bonds_alone": 360, "in_the_pure_crystal": 23}, "12 THz": {"by_the_defects": 51, "by_their_mass_alone": 2.1, "by_their_bonds_alone": 29, "in_the_pure_crystal": 37}, "16 THz": {"by_the_defects": 98, "by_their_mass_alone": 9.2, "by_their_bonds_alone": 83, "in_the_pure_crystal": 69}}}, "lowest_resonance": {"frequency_THz": 6.8}, "the_guest's_neighbours": [{"to": "4 B", "distance_Å": 1.8, "stretching_constant_eV_per_Å2": -4.5}], "N's_neighbours_in_the_pure_crystal": [{"to": "4 B", "distance_Å": 1.56, "stretching_constant_eV_per_Å2": 10.0}], "principal_stiffnesses_against_moving_that_atom_alone_eV_per_Å2": {"F": [9.4, 9.4, 9.4], "N in the pure crystal": [37.6, 37.6, 37.6]}}}, "agreement": "At 300 K, 1e20 of these defects per cm³ lower the mean conductivity by 49% in r²SCAN, 51% in HSE06 and 50% in PBEsol. So the methods agree closely on the added resistivity, whose largest value is 1.06 times the smallest. Beside that of the N that it replaces, the guest's mean stiffness is 75% lower in r²SCAN, 76% lower in HSE06 and 75% lower in PBEsol. In every method the change of the bonds alone scatters more than that of mass. The lowest resonance is at 6.7 THz in r²SCAN, 6.0 THz in HSE06 and 6.8 THz in PBEsol.", "structure": {"host": {"cell_in_Å": {"r²SCAN": {"a": 3.613}, "HSE06": {"a": 3.597}, "PBEsol": {"a": 3.607}}, "sites_in_r²SCAN": [["B", "4a", 0.0, 0.0, 0.0], ["N", "4c", 0.25, 0.25, 0.25]], "starting_structure": "a measured one from the Crystallography Open Database"}, "the_guest's_place_in_r²SCAN_as_fractions_of_the_cell": [0.25, 0.25, 0.25], "nearby_atoms_in_r²SCAN_in_Å_from_the_guest_with_x_along_a_and_y_in_the_plane_of_a_and_b": [["F", 0.0, 0.0, 0.0], ["B", -1.05, -1.05, -1.05], ["B", 1.05, 1.05, -1.05], ["B", 1.05, -1.05, 1.05], ["B", -1.05, 1.05, 1.05], ["N", 1.8, 1.8, -0.01], ["N", -1.8, -1.8, -0.01], ["N", -1.8, -0.01, -1.8], ["N", 0.01, 1.8, -1.8], ["N", 1.8, -0.01, 1.8], ["N", 0.01, -1.8, 1.8], ["N", 1.8, -1.8, 0.01], ["N", -0.01, -1.8, -1.8], ["N", 1.8, 0.01, -1.8], ["N", -1.8, 1.8, 0.01], ["N", -1.8, 0.01, 1.8], ["N", -0.01, 1.8, 1.8]]}, "notes": {"on all the methods": ["These values are for this defect alone, spread at random, with no clusters or precipitates. The higher concentrations may be far more than the crystal can dissolve.", "A charged defect comes with free carriers or with other defects that balance its charge, and their own scattering is left out, as is any heat that carriers conduct. For a shallow dopant, the free carriers can scatter more than the dopant does.", "The charge's pull on the ions is included only within the supercell. In 16 tests in r²SCAN, carrying it on to 11 Å by Coulomb's law typically raised the added resistivity by about 10% (from −4 to +21%), so it's probably a little low here, unless other charges screen that pull. The rates at the lowest frequencies typically rose by half, and at most nearly threefold, while some others fell. In 56 more tests it moved the lowest resonance by over 10% in about a tenth, and at most by a factor of two.", "Spin–orbit coupling is left out.", "In r²SCAN, the added resistivity at 1e20 per cm³ changes by 1.5% without the finest mesh of wavevectors, by relaxation times, and by 3.3% if the second neighbours' own force constants come from the strain alone.", "The pure crystal's own force constants and scattering rates were calculated once beforehand, in 86 core-hours, which the runs below leave out.", "VASP prints its BRMIX warning once in a charged cell's first, rough run, since that starts from neutral atoms' density. That one is harmless."]}, "run_times": ["r²SCAN relaxation in VASP (64 atoms): 274 s on 32 vCPUs (Intel Xeon).", "r²SCAN relaxation in VASP, 2 runs (64 to 216 atoms): 27 to 635 s each on 16 vCPUs (AMD EPYC).", "r²SCAN force constants in VASP, 2 runs (64 to 216 atoms): 372 to 1,821 s each on 16 vCPUs (AMD EPYC).", "the change in the force constants, and the supercell's stability, 4 runs: 1 to 2 s each on 4 vCPUs (AMD EPYC, Intel Xeon).", "the T-matrix, and the Boltzmann equation in phono3py, 3 runs: 276 to 394 s each on 16 vCPUs (AMD EPYC, Intel Xeon).", "the scattering's phase shifts, for any resonances, 3 runs: 60 to 73 s each on 16 vCPUs (AMD EPYC).", "HSE06 relaxation in VASP (64 atoms): 170 s on 16 vCPUs (AMD EPYC).", "HSE06 force constants in VASP (64 atoms): 373 s on 16 vCPUs (AMD EPYC).", "PBEsol relaxation in VASP (64 atoms): 34 s on 16 vCPUs (AMD EPYC).", "PBEsol force constants in VASP (64 atoms): 76 s on 16 vCPUs (AMD EPYC)."]}